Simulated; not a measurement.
{"formula": "CaZrO3", "space_group": "Pm-3m", "property": "relaxed structure and ground state", "method": {"name": "SCAN", "program": "VASP 6.6.1", "in_general": "The crystal is relaxed with density functional theory in VASP, a plane-wave PAW code, using SCAN, a meta-GGA functional, with spin. DFT starts from a learned potential's guess (PET-MAD or PET-OMat) where that lies near the starting structure, and from the starting structure too where the guess goes far. A few collinear magnetic orders are tried wherever a moment survives, and the relaxation keeps the starting symmetry unless such an order lowers it. All this is at 0 K, for perfectly ordered crystals, without zero-point energy, spin–orbit coupling, a Hubbard U or long-range dispersion forces. VASP gives the energies, forces and stresses, and our own optimiser moves the atoms and the cell, with the stress corrected for the finite cutoff."}, "values": {"volume_Å3_per_atom": 13.87, "density_g_per_cm3": 4.29, "formation_energy_eV_per_atom": -3.427, "band_gap_eV": 3.89, "least_direct_gap_eV": 4.21, "magnetic_order": "none"}, "structure": {"cell": {"a": 4.109}, "sites": [["Ca", "1a", 0, 0, 0], ["Zr", "1b", 0.5, 0.5, 0.5], ["O", "3c", 0, 0.5, 0.5]], "relaxed_in": "SCAN", "starting_structure": "a calculated one from the Materials Project", "before_relaxation": {"space_group": "Pm-3m", "cell": {"a": 4.137}, "sites": [["Ca", "1a", 0, 0, 0], ["Zr", "1b", 0.5, 0.5, 0.5], ["O", "3c", 0, 0.5, 0.5]]}}, "notes_on_the_results": {"notes": ["Relaxed CaZrO₃: space group Pm-3m, 5 atoms in the primitive cell, 13.87 Å³ per atom, 4.29 g/cm³", "Neighbours: Ca has 12 O at 2.91 Å [CaO₁₂ cuboctahedron]. Zr has 6 O at 2.05 Å [ZrO₆ octahedron]. O has 2 Zr at 2.05 Å (180° apart) and 4 Ca at 2.91 Å. The shortest Ca–Zr distance is 3.56 Å.", "Formation energy: −3.427 eV per atom, from fcc Ca (space group Fm-3m), ω-Zr (space group P6/mmm; SCAN puts this form 15 meV per atom lower than hcp Zr) and O₂ molecules.", "Magnetism: no moments survive from a start with parallel spins.", "Band gap (SCAN): 3.89 eV, indirect, from R to Γ. The least direct gap is 4.21 eV, at Γ."], "on_the_method": {"caveats": ["At room temperature the crystal is orthorhombic, so a measurement may be of that form and not of this one."]}}, "run_times": {"this_calculation": ["The learned potential PET-MAD, first guess at the structure, which DFT may not use (5 atoms): 21 s on 4 vCPUs (AMD EPYC).", "VASP, SCAN single point, 2 runs (5 atoms): 64 s (250 k-points) and 12 min (5×5×5 k-mesh, spin-polarised, light settings) on 4 vCPUs (AMD EPYC).", "The learned potential PET-OMat, finite-difference Hessian to precondition DFT's relaxation (5 atoms): 16 s on 4 vCPUs (AMD EPYC).", "VASP, SCAN relaxation (5 atoms, 5×5×5 k-mesh, 3 steps): 2.3 min on 4 vCPUs (AMD EPYC).", "VASP, SCAN single point with band energies (5 atoms, 128 k-points, bands at 52 k-points): 5.7 min on 4 vCPUs (AMD EPYC).", "Together these used 88 vCPU-minutes."]}}